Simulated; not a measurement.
{"formula": "CoPt3", "space_group": "Pm-3m", "property": "the elastic constants, and the bulk, shear and Young's moduli", "method": {"name": "small strains, starting from the crystal as relaxed in r²SCAN+D3", "program": "our DFT code", "run_in": "r²SCAN+D3", "as_run": ["Our DFT code strained the relaxed crystal, in r²SCAN+D3."], "in_general": "The cell is strained slightly along each independent direction, its atoms are relaxed, and the elastic constants are read from the stresses, in the ground state's own method and magnetic order. The moduli are Hill's means for a dense polycrystal at 0 K. They say how a perfect crystal gives at first, and nothing of when it yields or breaks. Our DFT code, VASP or ABINIT gives the forces and stresses, and our own scripts fit the constants to them. Outside our DFT code they also relax the atoms, and they correct VASP's stress for its cutoff."}, "notes": ["Our DFT code strained the relaxed crystal, in r²SCAN+D3."], "structure": {"cell": {"a": 3.852}, "sites": [["Co", "1a", 0, 0, 0], ["Pt", "3c", 0, 0.5, 0.5]], "relaxed_in": "r²SCAN+D3", "starting_structure": "a measured one from the Crystallography Open Database"}, "values": {"bulk_modulus_in_GPa": 255, "shear_modulus_in_GPa": 102, "Young's_modulus_in_GPa": 271}, "notes_on_the_results": {"notes": ["Elastic constants in GPa (atoms relaxed under strains of about 2%): C₁₁ = 355, C₁₂ = 205, C₄₄ = 126.", "A polycrystal, by Hill's mean: bulk modulus 255 GPa, shear modulus 102 GPa, Young's modulus 271 GPa, Poisson's ratio 0.32."]}, "run_times": {"this_calculation": ["Our DFT code, r²SCAN+D3 relaxation in a fixed cell for the elastic constants, 3 runs (4 atoms, 19×19×19 k-mesh, spin-polarised, 1 step): 19 s to 2.2 min each on 16 vCPUs (Intel Xeon), summing to 4.3 min."]}}